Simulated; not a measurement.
{"formula": "SrIrAl11", "space_group": "C2/m", "property": "relaxed structure and formation energy", "method": {"name": "r²SCAN", "program": "dft", "known_error": "On alloys and other crystals with few anions or none in our tests, it missed measured formation enthalpies by 0.05 eV per atom and volumes by 1.5% on average. Its competing phases and elements may have used any of our builds. Put on one zero, their energies agreed within 0.13 meV per atom in nine of ten, but about one magnetic run in fifty ended in another state."}, "notes": ["A learned potential took the relaxation's first steps, and DFT finished it. No distortion of lower symmetry was looked for, except any that an order of spins or orbitals brings, so the crystal may be unstable against one.", "The values with spin–orbit coupling rest on a further run, with no atom moved. All the others leave it out.", "The hull is built from a list of measured and predicted phases of these elements, in the same method. Most of those were relaxed by a learned potential and then loosely by DFT, which in a few left the potential's cell as it was.", "In our tests the cohesive energies of 22 transition metals missed by 0.4 eV per atom on average, and a compound carries its elements' errors in proportion.", "The states at the Fermi level are averaged over about 0.1 eV.", "A label such as Al1 counts that element's sites, in the structure's order.", "The formation energy is relative to fcc Sr (ferromagnetic in r²SCAN, unlike the real metal; the moments lower that metal by about 8 meV per Sr atom), fcc Ir and fcc Al.", "Our list of phases has no other structure of this formula, so none was compared."], "structure": {"cell": {"a": 5.205, "b": 12.768, "c": 7.215, "beta": 110.21}, "sites": [["Sr", "2a", 0, 0, 0], ["Ir", "2d", 0, 0.5, 0.5], ["Al", "2c", 0, 0, 0.5], ["Al", "4e", 0.25, 0.25, 0], ["Al", "8j", 0.1113, 0.3887, 0.2333], ["Al", "8j", 0.182, 0.1748, 0.36]], "relaxed_in": "r²SCAN", "before_relaxation": {"source": "a calculated one from the Alexandria database", "space_group": "C2/m", "cell": {"a": 5.215, "b": 12.817, "c": 7.309, "beta": 108.89}, "sites": [["Sr", "2a", 0, 0, 0], ["Ir", "2d", 0, 0.5, 0.5], ["Al", "2c", 0, 0, 0.5], ["Al", "4e", 0.25, 0.25, 0], ["Al", "8j", 0.1133, 0.389, 0.2337], ["Al", "8j", 0.1833, 0.1747, 0.3612]]}}, "values": {"formation_energy_eV_per_atom": -0.266, "energy_above_hull_meV_per_atom": 65, "cohesive_energy_eV_per_atom": 3.99, "band_gap_eV": 0.0, "states_at_fermi_level_per_eV_per_atom": 0.35, "unenhanced_sommerfeld_coefficient_mJ_per_K2_per_mol_of_atoms": 0.84, "density_g_per_cm3": 4.26, "volume_Å3_per_atom": 17.31, "magnetic_order": "none", "formation_energy_with_spin_orbit_eV_per_atom": -0.262, "band_gap_with_spin_orbit_eV": 0.0, "states_at_fermi_level_with_spin_orbit_per_eV_per_atom": 0.36, "dimensions_of_bonding": 3, "is_polar": false, "nearest_neighbours_Å": {"Al–Al": 2.6, "Ir–Al": 2.6, "Sr–Al": 3.31}, "neighbours": {"Sr": "18 Al at 3.31 to 3.61 Å and 2 Ir at 3.65 Å", "Ir": "10 Al (2 at 2.60, 4 at 2.61 and 4 at 2.75 Å) and 2 Sr at 3.65 Å [icosahedron]", "Al1": "2 Ir at 2.60 Å, 8 Al (4 at 2.67 and 4 at 2.75 Å) and 2 Sr at 3.61 Å [icosahedron]", "Al2": "10 Al at 2.60 to 2.95 Å and 2 Sr at 3.45 Å [icosahedron]", "Al3": "1 Ir at 2.61 Å, 9 Al at 2.67 to 3.16 Å and 2 Sr at 3.36 Å [distorted icosahedron]", "Al4": "12 Al at 2.70 to 3.23 Å, 1 Ir at 2.75 Å and 1 Sr at 3.31 Å"}, "lowest_mixture_of_other_formulas": [{"formula": "SrIrAl9", "space_group": "P6_3/mmc", "share_of_atoms": 0.846, "formation_energy_eV_per_atom": -0.392, "structure_is_by_analogy": true}, {"formula": "Al", "share_of_atoms": 0.154}], "energy_above_that_mixture_meV_per_atom": 65}, "notes_on_the_results": {"notes": ["No moments survive from a start with parallel spins."]}, "run_times": {"relaxation_and_ground_state": ["The learned potential PET-MAD, first guess at the structure, which DFT may not use (13 atoms): 14 s on 4 vCPUs (Intel Xeon).", "r²SCAN single point, 2 runs (13 atoms): 11 s (160 k-points, light settings) and 12 s (48 k-points, spin-polarised) on 4 vCPUs (AMD EPYC).", "r²SCAN single point, 2 runs (13 atoms): 9 s (384 k-points) and 10 s (160 k-points, spin-polarised, light settings) on 16 vCPUs (AMD EPYC).", "r²SCAN relaxation, 2 runs (13 atoms): 14 s (192 k-points, 7 steps) and 20 s (384 k-points, 5 steps) on 16 vCPUs (AMD EPYC).", "r²SCAN single point with band energies (13 atoms, 240 k-points, bands at 330 k-points): 18 s on 16 vCPUs (AMD EPYC).", "r²SCAN single point with density of states (13 atoms, 96 k-points, 768-point k-mesh for the density of states): 11 s on 16 vCPUs (AMD EPYC).", "r²SCAN+SOC single point with density of states (13 atoms, 96 k-points, 768-point k-mesh for the density of states): 26 s on 16 vCPUs (AMD EPYC).", "Together these used 31 vCPU-minutes."]}}